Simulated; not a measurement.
{"fragment": "BC", "formula": "BC", "face": "Mo₃Si(110)", "about": "Part of a survey of atoms and small clusters of C, B, Si and P, some with N or O, which a precursor or co-reactant might leave in the thermal atomic layer deposition of Mo3Si on itself. The slab was cut from the crystal at rev-vdW-DF2's lattice (a = 4.891 Å), and is 6.7 Å thick, with its lowest 44% of atoms held and Si outermost. In rev-vdW-DF2 it had the lowest surface energy of 15 endings of 5 low-index faces that aren't polar, each in its smallest cell, at chemical potentials midway between those of the film's equilibria with its two neighbouring solids. In rev-vdW-DF2's tests of this slab with Cl, CO and an adatom, a finer k-mesh than the energies' moved an energy of adsorption by up to 0.008 eV (0.5%), a wider cell (where the site was the same) by 0.005 eV (0.3%), and more held layers by 0.05 eV (3.1%), where the percentages are of those energies' mean size.", "method": "Plane-wave PAW DFT. rev-vdW-DF2 made the structures and vibrations, from starts that learned potentials proposed, and r²SCAN+rVV10, optB88-vdW and RPBE are single points on those structures. optB88-vdW is close kin to rev-vdW-DF2, so their agreement shows little, and RPBE has no dispersion, so it binds large fragments too weakly. A star marks what is adsorbed. Each fragment is alone in its cell on a clean face, where a film that grows is crowded and rough. Energies are electronic, with no zero-point energy unless they say so. The slab is Mo48Si24, with its lowest 32 atoms held, in a cell of 1.35 nm² by 20 Å, with a dipole correction. Its k-mesh is 2×2 shifted for structures and 3×3 shifted for energies, which are extrapolated from a Gaussian smearing of 0.2 eV. Each energy had a search for lower electronic states. rev-vdW-DF2's also tested for a magnet, and the other methods have spin only where it found one. Free molecules and solids were relaxed in rev-vdW-DF2 too, in cells and meshes of their own, and each method has one cutoff for them and the slab. Atoms count as bonded within 1.22 times the sum of their covalent radii plus 0.1 Å, and hollows of different stacking aren't told apart. Wavenumbers are with the slab held still, so by the reduced mass the stretch of a bond to one of its atoms is too low, by up to about half where that atom is much the lighter.", "search": "The learned potential PET-MAD relaxed 40 starts, which were made by docking it at random sites. It then tried 16 changes to the lowest. Another learned potential relaxed 48 more starts. DFT relaxed 3 of the proposed structures.", "known_errors": ["Against 9 binding energies of H, O and small molecules on Ru, Rh and Ir, derived from measurements, the mean absolute error was 0.33 eV (29% of the mean size) in rev-vdW-DF2, 0.49 (43%) in r²SCAN+rVV10, 0.33 (29%) in optB88-vdW and 0.29 (25%) in RPBE. In rev-vdW-DF2, all of them were too strong. RPBE's error is mostly that of NH₃ and two alkanes, which it binds too weakly or not at all. In rev-vdW-DF2, 7 differences between them of over 0.2 eV (0.61 on average) were 25% off, and 100% had the right sign. So rev-vdW-DF2 missed our pass mark (0.2 eV and 25%, with differences under 50% off and 85% right in sign). Trends between faces are barely tested. No measured case had a halogen, a precursor or a large ligand, or was on Mo or a compound.", "No measured case had B, Si, P, a bare cluster or a C–C scission, and the error in an energy of formation grows with each atom.", "A random 75 early fragments were searched again, about three times as hard and from another seed. In rev-vdW-DF2 that found a state over 0.1 eV lower (3% of a mean formation energy) in 6 of them, by at most 0.8 eV. The larger ones among them had had about 50 to 65 starts on PET-MAD, where later ones have 112."], "formation_energy_eV": {"reaction": "BH3(g) + CH4(g) → BC* + 3.5 H2(g)", "rev-vdW-DF2": 0.7, "r²SCAN+rVV10": 0.89, "optB88-vdW": 0.86, "RPBE": 1.32, "range": "0.62 eV, 66% of their mean size (0.19 eV without RPBE)", "signs": "agree"}, "in_rev-vdW-DF2": {"bonded": "B to 3 Mo and 1 Si; C to 2 Mo and 1 Si", "bonds_to_the_slab_Å": {"B1–Si(s)": [2.0], "B1–Mo(s)": [2.35, 2.35, 2.54], "C2–Si(s)": [1.78], "C2–Mo(s)": [2.15, 2.37]}, "own_bonds_Å": {"B1–C2": 1.44}, "bader_charge_e": -1.93, "bader_charges_e": {"B1": 0.15, "C2": -2.08}, "work_function_eV": {"clean": 4.7, "with_it": 4.79}, "d_band_centre_of_the_bonded_atoms_when_clean_eV": -0.36, "largest_move_of_a_slab_atom_Å": 0.25, "wavenumbers_cm-1": "259 335 438 453 624 1339", "poses_and_their_eV_above_it_on_the_structures_mesh": [["B to 3 Mo and 1 Si; C to 2 Mo and 1 Si", 0.0], ["B to 2 Mo and 1 Si; C to 2 Mo and 1 Si", 0.21], ["B to 2 Mo and 1 Si; C to 2 Mo and 1 Si", 0.34]], "structure_Å": "B1 0.00 0.00 0.45; C2 -0.36 1.39 0.58; Mo(s) 0.94 -0.86 -1.53; Mo(s) -1.10 0.62 -1.54; Mo(s) 1.39 1.86 -0.57; Si(s) -1.11 -1.64 0.14; Si(s) -1.10 2.95 0.15"}, "run_times": ["a search for a fragment's poses with the learned potential PET-MAD (74 atoms): 103 s on 16 vCPUs (AMD EPYC).", "relaxations with a learned potential, and not DFT (74 atoms): 10 s on one shared H100.", "rev-vdW-DF2 relaxation of a slab, 4 runs (72 to 74 atoms): 31 to 98 s each on 16 vCPUs (AMD EPYC, Intel Xeon).", "rev-vdW-DF2 single point on a slab, with a search for lower electronic states, 3 runs (72 to 74 atoms): 20 to 358 s each on 16 vCPUs (AMD EPYC).", "r²SCAN+rVV10 single point on a slab, with a search for lower electronic states, 2 runs (72 to 74 atoms): 105 to 302 s each on 16 vCPUs (AMD EPYC, Intel Xeon).", "optB88-vdW single point on a slab, with a search for lower electronic states, 2 runs (72 to 74 atoms): 49 s each on 16 vCPUs (AMD EPYC).", "RPBE single point on a slab, with a search for lower electronic states, 2 runs (72 to 74 atoms): 38 to 42 s each on 16 vCPUs (AMD EPYC).", "rev-vdW-DF2 force constants of an adsorbate by finite differences in the DFT code (74 atoms): 162 s on 16 vCPUs (AMD EPYC)."]}